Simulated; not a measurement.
{"formula": "YRhZn", "space_group": "Pnma", "property": "relaxed structure and formation energy", "method": {"name": "r²SCAN", "program": "dft", "known_error": "On alloys and other crystals with few anions or none in our tests, it missed measured formation enthalpies by 0.05 eV per atom and volumes by 1.5% on average. Its competing phases and elements may have used any of our builds. Put on one zero, their energies agreed within 0.13 meV per atom in nine of ten, but about one magnetic run in fifty ended in another state."}, "notes": ["A learned potential took the relaxation's first steps, and DFT finished it. No distortion of lower symmetry was looked for, except any that an order of spins or orbitals brings, so the crystal may be unstable against one.", "The hull is built from a list of measured and predicted phases of these elements, in the same method. Most of those were relaxed by a learned potential and then loosely by DFT, which in a few left the potential's cell as it was.", "In our tests the cohesive energies of 22 transition metals missed by 0.4 eV per atom on average, and a compound carries its elements' errors in proportion.", "The states at the Fermi level are averaged over about 0.1 eV.", "The formation energy is relative to hcp Y (ferromagnetic in r²SCAN, unlike the real metal; the moments lower that metal by about 40 meV per Y atom), fcc Rh and hcp Zn.", "The relaxed crystal is itself among the listed phases, one from the Materials Project."], "caution": "Some of these results are doubtful; see the notes after them.", "values": {"formation_energy_eV_per_atom": -0.753, "energy_above_hull_meV_per_atom": 0, "cohesive_energy_eV_per_atom": 4.43, "band_gap_eV": 0.0, "states_at_fermi_level_per_eV_per_atom": 0.48, "unenhanced_sommerfeld_coefficient_mJ_per_K2_per_mol_of_atoms": 1.14, "density_g_per_cm3": 7.62, "volume_Å3_per_atom": 18.68, "magnetic_order": "none", "dimensions_of_bonding": 3, "is_polar": false, "nearest_neighbours_Å": {"Rh–Zn": 2.6, "Y–Rh": 2.9}, "neighbours": {"Y": "5 Rh (1 at 2.90 and 4 at 2.92 Å), 6 Zn at 3.09 to 3.38 Å and 4 Y (2 at 3.60 and 2 at 3.63 Å)", "Rh": "4 Zn (2 at 2.60, 1 at 2.65 and 1 at 2.67 Å) and 5 Y (1 at 2.90 and 4 at 2.92 Å)", "Zn": "4 Rh (2 at 2.60, 1 at 2.65 and 1 at 2.67 Å), 2 Zn at 3.00 Å and 6 Y at 3.09 to 3.38 Å [distorted cuboctahedron]"}, "lowest_mixture_of_other_formulas": [{"formula": "Y2Rh2Zn", "space_group": "Immm", "share_of_atoms": 0.714, "formation_energy_eV_per_atom": -0.816, "structure_is_from": "OQMD"}, {"formula": "YRhZn4", "space_group": "F-43m", "share_of_atoms": 0.286, "formation_energy_eV_per_atom": -0.519, "structure_is_from": "Alexandria"}], "energy_above_that_mixture_meV_per_atom": -22}, "structure": {"cell": {"a": 6.912, "b": 4.056, "c": 7.993}, "sites": [["Y", "4c", 0.0347, 0.25, 0.1859], ["Rh", "4c", 0.2605, 0.25, 0.8801], ["Zn", "4c", 0.1409, 0.25, 0.5652]], "relaxed_in": "r²SCAN", "before_relaxation": {"source": "a calculated one from the Materials Project", "space_group": "Pnma", "cell": {"a": 6.89, "b": 4.082, "c": 7.99}, "sites": [["Y", "4c", 0.0328, 0.25, 0.1852], ["Rh", "4c", 0.2614, 0.25, 0.8792], ["Zn", "4c", 0.1426, 0.25, 0.5648]]}}, "notes_on_the_results": {"notes": ["Learned potentials relaxed some other structures of this formula and put them higher, and DFT didn't calculate them, so one may still be lower.", "No lower state came from starting with parallel or opposed spins."]}, "run_times": {"relaxation_and_ground_state": ["The learned potential PET-MAD, first guess at the structure, which DFT may not use (12 atoms): 13 s on 4 vCPUs (AMD EPYC).", "r²SCAN single point, 7 runs (12 atoms): from 11 s (144 k-points, light settings) to 28 s (144 k-points, spin-polarised, light settings) on 4 vCPUs (AMD EPYC), summing to 2.4 min.", "r²SCAN single point, 4 runs: from 8 s (12 atoms, 400 k-points) to 21 s (24 atoms, 72 k-points, spin-polarised, light settings) on 16 vCPUs (AMD EPYC), summing to 55 s.", "r²SCAN relaxation (12 atoms, 168 k-points, 6 steps): 12 s on 16 vCPUs (AMD EPYC).", "r²SCAN single point with band energies (12 atoms, 192 k-points, bands at 184 k-points): 14 s on 16 vCPUs (AMD EPYC).", "Together these used 32 vCPU-minutes."]}}